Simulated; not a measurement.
{"formula": "CaMg3O4", "space_group": "Cmmm", "property": "Seebeck coefficient against doping and temperature", "of": {"carriers": "holes"}, "method": {"name": "Boltzmann equation at a constant relaxation time, on r²SCAN's bands with spin–orbit coupling", "program": "The DFT code and BoltzTraP2 26.3.1", "known_error": "In our only tests with gaps over 1 eV in r²SCAN, on three oxides and TiCoSb, whose gaps reach 2.2 eV, it fell short of all 14 measured coefficients, typically by a third."}, "notes": ["BoltzTraP2 interpolated the bands from 156 k-points that symmetry leaves distinct, and misses further points near the edges by about 1 meV.", "Each mass is that of one parabolic band with as many holes and the same conductivity or Seebeck coefficient.", "The values without an axis are for grains of all orientations side by side.", "While one sign of carrier conducts, the coefficient depends on how the relaxation time changes with energy, and not on its length. The second set of values has scattering in proportion to the density of states, which in doped crystals missed measurements by more, nearly always falling short, and sometimes had the wrong sign.", "Doping only moves the Fermi level in the static crystal's bands, which is crude at 10²¹ per cm³. Phonon drag and polarons are left out, and whether the crystal can be so doped or so heated isn't calculated.", "The remaining notes are on the crystal's structure and ground state.", "The gap in r²SCAN is typically 20 to 30% too narrow, by our tests."], "caution": "Some of these results are doubtful; see the notes after them.", "values": {"net_doping_per_cm3": [1e+18, 1e+19, 1e+20, 1e+21], "seebeck_coefficient_microvolt_per_K": {"300 K": [588, 391, 211, 106], "600 K": [736, 539, 346, 184], "900 K": [815, 617, 421, 237]}, "seebeck_coefficient_with_scattering_by_density_of_states_microvolt_per_K": {"300 K": [503, 307, 126, 36], "600 K": [623, 425, 233, 88], "900 K": [702, 504, 309, 138]}, "seebeck_coefficient_by_axis_microvolt_per_K": {"a": {"300 K": [567, 370, 189, 89], "600 K": [709, 512, 320, 168], "900 K": [796, 597, 402, 224]}, "b": {"300 K": [618, 421, 240, 118], "600 K": [758, 560, 366, 190], "900 K": [824, 626, 428, 239]}, "c": {"300 K": [633, 436, 253, 124], "600 K": [773, 575, 380, 202], "900 K": [840, 642, 445, 255]}}, "conductivity_over_relaxation_time_1e18_per_ohm_m_s": {"300 K": [0.016, 0.16, 1.5, 12], "600 K": [0.012, 0.12, 1.2, 11], "900 K": [0.011, 0.11, 1.1, 10]}, "conductivity_over_relaxation_time_by_axis_1e18_per_ohm_m_s": {"a": {"300 K": [0.031, 0.31, 2.7, 16], "600 K": [0.019, 0.19, 1.9, 15], "900 K": [0.015, 0.15, 1.5, 13]}, "b": {"300 K": [0.0086, 0.086, 0.85, 8.6], "600 K": [0.0084, 0.084, 0.83, 8.2], "900 K": [0.0077, 0.077, 0.77, 7.5]}, "c": {"300 K": [0.0086, 0.086, 0.88, 9.9], "600 K": [0.0094, 0.095, 0.95, 9.8], "900 K": [0.0094, 0.094, 0.94, 9.4]}}, "fermi_level_below_the_valence_band_top_eV": {"300 K": [-0.11, -0.05, 0.02, 0.12], "600 K": [-0.3, -0.18, -0.05, 0.09], "900 K": [-0.51, -0.33, -0.15, 0.04]}, "conductivity_mass_in_electron_masses": {"300 K": [1.8, 1.8, 1.9, 2.4], "600 K": [2.3, 2.3, 2.3, 2.6], "900 K": [2.6, 2.6, 2.7, 2.8]}, "seebeck_mass_in_electron_masses": {"300 K": [2.1, 2.1, 2.3, 3.9], "600 K": [3.3, 3.3, 3.4, 4.2], "900 K": [4.0, 4.0, 4.1, 4.4]}, "highest_power_factor_over_relaxation_time_1e10_W_per_m_K2_s": {"300 K": 13, "600 K": 37, "900 K": 56}, "doping_at_that_power_factor_per_cm3": {"300 K": 1e+21, "600 K": 1e+21, "900 K": 1e+21}, "seebeck_coefficient_at_that_power_factor_microvolt_per_K": {"300 K": 106, "600 K": 184, "900 K": 237}, "gap_of_these_bands_eV": 4.96}, "structure": {"cell": {"a": 6.194, "b": 8.747, "c": 3.089}, "sites": [["Ca", "2a", 0, 0, 0], ["Mg", "2b", 0.5, 0, 0], ["Mg", "4f", 0.25, 0.25, 0.5], ["O", "4h", 0.268, 0, 0.5], ["O", "4i", 0, 0.2588, 0]], "relaxed_in": "r²SCAN", "starting_structure": "a calculated one from the Alexandria database"}, "ground_state": {"method": "r²SCAN", "program": "dft", "energy_above_hull_meV_per_atom": 97, "magnetic_order": "none"}, "notes_on_the_results": {"notes": ["The bands have a gap of 4.96 eV, against a gap of 4.97 eV without spin–orbit coupling.", "Within 0.3 eV of their top, the valence bands have maxima at Γ (one valley), at Γ (one valley, 0.08 eV lower) and at Γ (one valley, 0.11 eV lower).", "The highest power factor is sought among the dopings of 10¹⁷ to 10²¹ per cm³ that give the coefficient the carriers' own sign, and leave the Fermi level within 0.5 eV of the gap. At 300, 600 and 900 K it is still rising at one of those limits."]}, "run_times": {"this_property": ["r²SCAN+SOC single point with band energies, 2 runs (8 atoms, 120 k-points): 8 s (bands at 71 k-points) and 9 s (bands at 80 k-points) on 16 vCPUs (AMD EPYC).", "r²SCAN+SOC single point with band energies (8 atoms, 120 k-points, bands at 29 k-points): 13 s on 4 vCPUs (AMD EPYC).", "BoltzTraP2, band interpolation and Boltzmann transport (8 atoms, 10 bands, 156 irreducible k-points): 10 s on 4 vCPUs (Intel Xeon).", "BoltzTraP2, band interpolation and search for valleys (8 atoms, 10 bands, 156 irreducible k-points): 3 s on 4 vCPUs (Intel Xeon).", "Together these used 6.3 vCPU-minutes."]}}